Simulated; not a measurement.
{"series": "acac* + N2H4* → Hacac* + NH2NH* (Hacac is acetylacetone (enol), C5H8O2) (acac is acetylacetonate, C5H7O2), on the clean faces of conductors", "what_changes": "the face", "about": "These values are gathered from the members' own records, and the series may have further members that aren't given here. A pair of members is compared in the methods that have both. The methods disagree on it if two put it in opposite orders, each by more than any stated margin, and it's otherwise too close to tell if one is within that margin. Signs are counted likewise. A percentage is null where the mean size is within the margin. Agreement between methods doesn't show that they're right.", "quantities": [{"quantity": "the reaction's energy, in eV", "methods_and_checks": ["Plane-wave PAW DFT. rev-vdW-DF2 made the structures and vibrations, from starts that learned potentials proposed, and r²SCAN+rVV10, optB88-vdW and RPBE are single points on those structures. optB88-vdW is close kin to rev-vdW-DF2, so their agreement shows little, and RPBE has no dispersion, so it binds large fragments too weakly. A star marks what is adsorbed. Each fragment is alone in its cell on a clean face, where a film that grows is crowded and rough. Energies are electronic, with no zero-point energy unless they say so. Against 9 binding energies of H, O and small molecules on Ru, Rh and Ir, derived from measurements, the mean absolute error was 0.33 eV (29% of the mean size) in rev-vdW-DF2, 0.49 (43%) in r²SCAN+rVV10, 0.33 (29%) in optB88-vdW and 0.29 (25%) in RPBE. In rev-vdW-DF2, all of them were too strong. RPBE's error is mostly that of NH₃ and two alkanes, which it binds too weakly or not at all. In rev-vdW-DF2, 7 differences between them of over 0.2 eV (0.61 on average) were 25% off, and 100% had the right sign. So rev-vdW-DF2 missed our pass mark (0.2 eV and 25%, with differences under 50% off and 85% right in sign). Trends between faces are barely tested. No measured case had a halogen, a precursor or a large ligand, or was on Mo or a compound."], "members": [{"member": "Cu(111)", "rev-vdW-DF2": -0.03, "r²SCAN+rVV10": 0.09, "optB88-vdW": 0.03, "RPBE": 0.0}, {"member": "Ir(100)", "rev-vdW-DF2": -0.26, "r²SCAN+rVV10": -0.29, "optB88-vdW": -0.24, "RPBE": -0.09}, {"member": "Ir(111)", "rev-vdW-DF2": -0.22, "r²SCAN+rVV10": -0.28, "optB88-vdW": -0.18, "RPBE": -0.09}, {"member": "Ir(211)", "rev-vdW-DF2": 0.07, "r²SCAN+rVV10": 0.03, "optB88-vdW": 0.1, "RPBE": 0.29}, {"member": "Mo(110)", "rev-vdW-DF2": -0.02, "r²SCAN+rVV10": -0.05, "optB88-vdW": 0.11, "RPBE": 0.14}, {"member": "Mo(111)", "rev-vdW-DF2": -0.06, "r²SCAN+rVV10": -0.11, "optB88-vdW": -0.07, "RPBE": 0.01}, {"member": "Mo(321)", "rev-vdW-DF2": 0.13, "r²SCAN+rVV10": 0.12, "optB88-vdW": 0.09, "RPBE": -0.02}, {"member": "Ni(111)", "rev-vdW-DF2": -0.05, "r²SCAN+rVV10": 0.07, "optB88-vdW": -0.03, "RPBE": -0.08}, {"member": "Pt(111)", "rev-vdW-DF2": -0.33, "r²SCAN+rVV10": -0.45, "optB88-vdW": -0.23, "RPBE": 0.07}, {"member": "Rh(100)", "rev-vdW-DF2": -0.42, "r²SCAN+rVV10": -0.47, "optB88-vdW": -0.37, "RPBE": -0.22}, {"member": "Rh(111)", "rev-vdW-DF2": -0.29, "r²SCAN+rVV10": -0.32, "optB88-vdW": -0.24, "RPBE": -0.22}, {"member": "Rh(211)", "rev-vdW-DF2": -0.12, "r²SCAN+rVV10": -0.12, "optB88-vdW": -0.06, "RPBE": 0.0}, {"member": "Ru(0001)", "rev-vdW-DF2": -0.15, "r²SCAN+rVV10": -0.14, "optB88-vdW": -0.13, "RPBE": -0.13}, {"member": "Ru(10-11)", "rev-vdW-DF2": -0.02, "r²SCAN+rVV10": 0.02, "optB88-vdW": -0.03, "RPBE": 0.01}, {"member": "Ru(10-15)", "rev-vdW-DF2": 0.06, "r²SCAN+rVV10": 0.04, "optB88-vdW": 0.11, "RPBE": 0.25}], "agreement": {"margin": 0.05, "all methods but RPBE": {"on_each_member's_sign": {"agree": 9, "disagree": 0, "too_close_to_tell": 6}, "on_each_pair's_order": {"agree": 68, "disagree": 4, "too_close_to_tell": 33}}, "all methods": {"on_each_member's_sign": {"agree": 5, "disagree": 2, "too_close_to_tell": 8}, "on_each_pair's_order": {"agree": 52, "disagree": 19, "too_close_to_tell": 34}}, "r²SCAN+rVV10 against rev-vdW-DF2": {"on_each_member's_sign": {"agree": 9, "disagree": 0, "too_close_to_tell": 6}, "on_each_pair's_order": {"agree": 78, "disagree": 1, "too_close_to_tell": 26}, "mean_difference": -0.01, "mean_absolute_difference_as_percent_of_the_mean_size": 32.7, "mean_absolute_difference_in_changes_between_members_as_percent_of_their_mean_size": 36.7}, "optB88-vdW against rev-vdW-DF2": {"on_each_member's_sign": {"agree": 11, "disagree": 0, "too_close_to_tell": 4}, "on_each_pair's_order": {"agree": 79, "disagree": 0, "too_close_to_tell": 26}, "mean_difference": 0.038, "mean_absolute_difference_as_percent_of_the_mean_size": 30.9, "mean_absolute_difference_in_changes_between_members_as_percent_of_their_mean_size": 25.6}, "RPBE against rev-vdW-DF2": {"on_each_member's_sign": {"agree": 7, "disagree": 1, "too_close_to_tell": 7}, "on_each_pair's_order": {"agree": 64, "disagree": 13, "too_close_to_tell": 28}, "mean_difference": 0.109, "mean_absolute_difference_as_percent_of_the_mean_size": 89.2, "mean_absolute_difference_in_changes_between_members_as_percent_of_their_mean_size": 76.5}}}, {"quantity": "the barrier, as the rise from the reactants to the highest of them, the top and the products, in eV", "methods_and_checks": ["Plane-wave PAW DFT. rev-vdW-DF2 made the structures and vibrations, from starts that learned potentials proposed, and r²SCAN+rVV10, optB88-vdW and RPBE are single points on those structures. optB88-vdW is close kin to rev-vdW-DF2, so their agreement shows little, and RPBE has no dispersion, so it binds large fragments too weakly. A star marks what is adsorbed. Each fragment is alone in its cell on a clean face, where a film that grows is crowded and rough. Energies are electronic, with no zero-point energy unless they say so. Against 15 barriers of small molecules on Ru, Rh, Ir and NiAl, derived from measurements (three are those of functionals that match molecular beams, one of them RPBE), the mean absolute error was 0.41 eV (46% of the mean size) in rev-vdW-DF2, 0.50 (55%) in r²SCAN+rVV10, 0.35 (39%) in optB88-vdW and 0.16 (18%) in RPBE. On average rev-vdW-DF2 put the 7 from the gas 0.56 eV (77%) too low, the 5 splittings on the surface 0.29 eV (31%) too low and the 3 recombinations 0.28 eV (22%) too high. In rev-vdW-DF2, 29 differences between them of over 0.2 eV (0.87 on average) were 58% off, and 86% had the right sign. So rev-vdW-DF2 missed our pass mark (0.2 eV and 25%, with differences under 50% off and 85% right in sign). RPBE met it. Trends between faces are barely tested. No measured case had a halogen, a precursor or a large ligand, or was on Mo or a silicide."], "members": [{"member": "Cu(111)", "note": "The minimum just before the top, with the reactants side by side, lies 0.31 eV below them apart, so the barrier from there is that much higher.", "rev-vdW-DF2": 0.35, "r²SCAN+rVV10": 0.55, "optB88-vdW": 0.35, "RPBE": 0.39}, {"member": "Ir(100)", "r²SCAN+rVV10": 0.97, "optB88-vdW": 0.74, "RPBE": 0.69}, {"member": "Ir(111)", "rev-vdW-DF2": 0.17, "r²SCAN+rVV10": 0.18, "optB88-vdW": 0.16, "RPBE": 0.39}, {"member": "Ir(211)", "rev-vdW-DF2": 1.1, "r²SCAN+rVV10": 1.26, "optB88-vdW": 0.98, "RPBE": 0.95}, {"member": "Mo(110)", "note": "The minimum just before the top, with the reactants side by side, lies 0.23 eV below them apart, so the barrier from there is that much higher.", "rev-vdW-DF2": 0.78, "r²SCAN+rVV10": 0.81, "optB88-vdW": 0.78, "RPBE": 0.88}, {"member": "Mo(111)", "rev-vdW-DF2": 0.62, "r²SCAN+rVV10": 0.55, "optB88-vdW": 0.59, "RPBE": 0.71}, {"member": "Mo(321)", "rev-vdW-DF2": 1.2, "r²SCAN+rVV10": 1.34, "optB88-vdW": 1.14, "RPBE": 1.31}, {"member": "Ni(111)", "rev-vdW-DF2": 0.46, "r²SCAN+rVV10": 0.59, "optB88-vdW": 0.42, "RPBE": 0.55}, {"member": "Pt(111)", "note": "The minimum just before the top, with the reactants side by side, lies 0.19 eV below them apart, so the barrier from there is that much higher.", "rev-vdW-DF2": 0.13, "r²SCAN+rVV10": 0.15, "optB88-vdW": 0.13, "RPBE": 0.44}, {"member": "Rh(100)", "note": "The minimum just before the top, with the reactants side by side, lies 0.36 eV below them apart, so the barrier from there is that much higher.", "rev-vdW-DF2": 0.39, "r²SCAN+rVV10": 0.42, "optB88-vdW": 0.39, "RPBE": 0.57}, {"member": "Rh(111)", "note": "The minimum just before the top, with the reactants side by side, lies 0.27 eV below them apart, so the barrier from there is that much higher.", "rev-vdW-DF2": 0.26, "r²SCAN+rVV10": 0.28, "optB88-vdW": 0.29, "RPBE": 0.37}, {"member": "Rh(211)", "note": "The minimum just before the top, with the reactants side by side, lies 0.12 eV below them apart, so the barrier from there is that much higher.", "rev-vdW-DF2": 0.41, "r²SCAN+rVV10": 0.45, "optB88-vdW": 0.44, "RPBE": 0.63}, {"member": "Ru(0001)", "note": "The minimum just before the top, with the reactants side by side, lies 0.32 eV below them apart, so the barrier from there is that much higher.", "rev-vdW-DF2": 0.17, "r²SCAN+rVV10": 0.23, "optB88-vdW": 0.14, "RPBE": 0.25}, {"member": "Ru(10-11)", "rev-vdW-DF2": 0.84, "r²SCAN+rVV10": 0.92, "optB88-vdW": 0.75, "RPBE": 0.88}, {"member": "Ru(10-15)", "rev-vdW-DF2": 0.57, "r²SCAN+rVV10": 0.65, "optB88-vdW": 0.53, "RPBE": 0.47}]}]}